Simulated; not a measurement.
{"formula": "SrB2TeO6", "space_group": "R-3", "property": "spin–orbit splittings at the band edges", "method": {"name": "r²SCAN with spin–orbit coupling", "program": "dft", "known_error": "In our tests on 11 semiconductors with no atom heavier than tellurium, r²SCAN's split-off energies were typically 5% under the measured ones (in Carrier and Wei, arXiv:cond-mat/0403409), while its gaps are usually too narrow, and its spin splittings have had only one test against measurement (Sakano et al., arXiv:1205.3005)."}, "notes": ["The bands, and so the gap, were made self-consistent with spin–orbit coupling, with no atom moved.", "The crystal has an inversion, which with time reversal keeps every level twofold, so no band's spins are split.", "Coordinates of k are in the reciprocal axes of the conventional cell.", "The remaining notes are on the crystal's structure and ground state.", "The gap in r²SCAN is typically 20 to 30% too narrow, by our tests.", "With spin–orbit coupling a gap in r²SCAN is usually too narrow, so it needn't be nearer the real one than the gap without."], "structure": {"cell": {"a": 5.049, "c": 17.365}, "sites": [["Sr", "3a", 0, 0, 0], ["B", "6c", 0, 0, 0.2394], ["Te", "3b", 0, 0, 0.5], ["O", "18f", 0.0322, 0.2876, 0.2418]], "relaxed_in": "r²SCAN", "starting_structure": "a calculated one from the Open Quantum Materials Database"}, "values": {"r²SCAN_gap_without_the_coupling_eV": 3.29, "r²SCAN_gap_with_the_coupling_eV": 3.18, "valence_top_at": "zone-boundary point k = (0.5, 0, 0.5)", "conduction_bottom_at": "zone-boundary point k = (0.5, 0, 0.5)", "valence_spin_splitting_meV": 0, "valence_spin_splitting_coefficient_α_eV_Å": 0, "conduction_spin_splitting_meV": 0, "conduction_spin_splitting_coefficient_α_eV_Å": 0}, "ground_state": {"method": "r²SCAN", "program": "dft", "energy_above_hull_meV_per_atom": 135, "magnetic_order": "none"}, "notes_on_the_results": {"notes": ["Without the coupling, neither edge is a threefold level that lies clear of the other bands, so no split-off energy is given."]}, "run_times": {"this_property": ["r²SCAN+SOC single point with band energies (10 atoms, 81 k-points, with a search for the band edges over many further k-points): 8 s on 16 vCPUs (AMD EPYC)."]}}